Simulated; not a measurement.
{"formula": "La2Rh5Sb2", "space_group": "P4/mmm", "property": "relaxed structure and formation energy", "method": {"name": "r²SCAN", "program": "dft", "known_error": "On compounds other than oxides and halides in our tests, it missed measured formation enthalpies by 0.06 eV per atom and volumes by 1.6% on average. Its competing phases and elements may have used any of our builds. Put on one zero, their energies agreed within 0.13 meV per atom in nine of ten, but about one magnetic run in fifty ended in another state."}, "notes": ["The values with spin–orbit coupling rest on a further run, with no atom moved. All the others leave it out.", "The hull is built from a list of measured and predicted phases of these elements, in the same method. Most of those were relaxed by a learned potential and then loosely by DFT, which in a few left the potential's cell as it was.", "In our tests the cohesive energies of 22 transition metals missed by 0.4 eV per atom on average, and a compound carries its elements' errors in proportion.", "The states at the Fermi level are averaged over about 0.1 eV.", "A label such as La1 counts that element's sites, in the structure's order.", "The formation energy is relative to double hcp La, fcc Rh and rhombohedral Sb.", "Our list of phases has no other structure of this formula, so none was compared."], "values": {"formation_energy_eV_per_atom": -0.643, "energy_above_hull_meV_per_atom": 148, "cohesive_energy_eV_per_atom": 5.11, "band_gap_eV": 0.0, "states_at_fermi_level_per_eV_per_atom": 0.43, "unenhanced_sommerfeld_coefficient_mJ_per_K2_per_mol_of_atoms": 1.01, "density_g_per_cm3": 9.41, "volume_Å3_per_atom": 20.31, "magnetic_order": "none", "formation_energy_with_spin_orbit_eV_per_atom": -0.641, "band_gap_with_spin_orbit_eV": 0.0, "states_at_fermi_level_with_spin_orbit_per_eV_per_atom": 0.45, "dimensions_of_bonding": 3, "is_polar": false, "nearest_neighbours_Å": {"Rh–Sb": 2.51, "La–Rh": 2.97, "Rh–Rh": 2.97}, "neighbours": {"La1": "12 Rh (8 at 2.97 and 4 at 3.17 Å) [cuboctahedron]", "La2": "8 Rh at 3.43 Å and 8 Sb at 3.49 Å", "Rh1": "8 Rh at 2.97 Å, 2 Sb at 3.09 Å and 4 La at 3.17 Å", "Rh2": "2 Sb at 2.51 Å (126° apart), 4 La (2 at 2.97 and 2 at 3.43 Å) and 6 Rh (2 at 2.97 and 4 at 3.17 Å)", "Sb": "5 Rh (4 at 2.51 and 1 at 3.09 Å), 1 Sb at 2.95 Å and 4 La at 3.49 Å"}, "lowest_mixture_of_other_formulas": [{"formula": "LaRh3Sb2", "space_group": "C2/m", "share_of_atoms": 0.667, "formation_energy_eV_per_atom": -0.821, "structure_is_from": "Alexandria"}, {"formula": "LaRh2", "space_group": "Fd-3m", "share_of_atoms": 0.333, "formation_energy_eV_per_atom": -0.731, "structure_is_from": "the Materials Project"}], "energy_above_that_mixture_meV_per_atom": 148}, "structure": {"cell": {"a": 4.477, "c": 9.121}, "sites": [["La", "1a", 0, 0, 0], ["La", "1b", 0, 0, 0.5], ["Rh", "1c", 0.5, 0.5, 0], ["Rh", "4i", 0, 0.5, 0.2144], ["Sb", "2h", 0.5, 0.5, 0.3384]], "relaxed_in": "r²SCAN", "before_relaxation": {"source": "a guess, made by putting other elements into a known structure and scaling its cell", "space_group": "P4/mmm", "cell": {"a": 4.428, "c": 9.359}, "sites": [["La", "1a", 0, 0, 0], ["La", "1b", 0, 0, 0.5], ["Rh", "1c", 0.5, 0.5, 0], ["Rh", "4i", 0, 0.5, 0.2435], ["Sb", "2h", 0.5, 0.5, 0.3603]]}}, "notes_on_the_results": {"notes": ["DFT reaches this structure both by itself and after a learned potential has taken the relaxation's first steps. No distortion of lower symmetry was looked for, except any that an order of spins or orbitals brings, so the crystal may be unstable against one.", "No lower state came from starting with parallel spins."]}, "run_times": {"relaxation_and_ground_state": ["The learned potential PET-MAD, first guess at the structure, which DFT may not use (9 atoms): 13 s on 4 vCPUs (AMD EPYC).", "r²SCAN single point, 6 runs (9 atoms): from 9 s (192 k-points, light settings) to 17 s (192 k-points, spin-polarised, light settings) on 4 vCPUs (AMD EPYC), summing to 85 s.", "r²SCAN relaxation, 2 runs (9 atoms, 5 steps): 16 s (72 k-points) and 18 s (216 k-points) on 4 vCPUs (AMD EPYC).", "r²SCAN relaxation (9 atoms, 486 k-points, 5 steps): 14 s on 16 vCPUs (AMD EPYC).", "r²SCAN single point with band energies (9 atoms, 294 k-points, bands at 126 k-points): 11 s on 16 vCPUs (AMD EPYC).", "r²SCAN single point with density of states (9 atoms, 128 k-points, 1,024-point k-mesh for the density of states): 18 s on 4 vCPUs (AMD EPYC).", "r²SCAN+SOC single point with density of states (9 atoms, 128 k-points, 1,024-point k-mesh for the density of states): 30 s on 16 vCPUs (AMD EPYC).", "Together these used 25 vCPU-minutes."]}}